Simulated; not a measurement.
{"material": "amorphous Si₄₀B₃₇C₂₃ at 2.239 g/cm³", "family": "covalent amorphous films", "design": {"base": "Si", "second": "C", "second_percent": 23, "third": "B", "third_percent": 37, "fourth": null, "fourth_percent": 0, "packing": 90}, "nominal_atomic_percent": {"B": 37.0, "C": 23.0, "Si": 40.0}, "method": "One cell of this glass, which learned potentials quenched from the melt and DFT then relaxed. One cell's values scatter about the glass's. Springs hindered gas molecules from forming while it was hot, and where there is Si they also hinder any O from bonding to C or H. The density is an input. So fast a quench leaves far more dangling bonds than a real film has, and the composition may really crystallise or unmix. VASP then calculated the cells in r²SCAN+rVV10 at one k-point, without spin. A cell counts as relaxed if no force is over 0.15 eV/Å. A learned potential proposes how the ions follow a strain or a field, and directions in which it slides are pinned. That can leave one cell's modulus a fifth too high. The moduli are Voigt's averages, an upper bound. Neighbours are counted within 0.4 Å of the sum of their covalent radii but not across four-membered rings, and their means are over the atoms other than hydrogen. The mean bond length averages each kind of bond's median, and leaves out bonds to hydrogen. The formation energy is from the elements' crystals and molecules, whose runs had their own cutoff and k-meshes, with no correction. The electrons' responses are plain r²SCAN's. The spectrum is of independent electrons on a finer mesh, with the empty bands raised by HSE06's shift. The index is at 633 nm, from ε∞ in a finite field, with that spectrum's dispersion. A defect's absorption can pull a cell's index below √ε∞.", "check_against_measurements": {"summary": "Against measurements on deposited films, at their measured densities, this method's mean error, and its root-mean-square error in a change, were: Young's modulus 15% high and 31% (9 cases, and 4 with no value); index 31% high and 76% (10 cases, and 7 with no value); dielectric constant κ 4% low and 23% (13 cases, and 1 with no value). Over amorphous materials of all sorts, they were 1% high and 2% for 50 bond lengths, and 1% high and 13% for 53 coordination numbers. The index did no better than predicting no change. No formation energy or thermal conductivity was compared.", "properties": {"Young's modulus": {"bar": "missed, with an error in a change of 31%, against a bar of 22% and 143% for predicting no change", "least_change_taken_as_resolved": "37%"}, "dielectric constant κ": {"bar": "missed, with an error in a change of 23%, against a bar of 15% and 40% for predicting no change", "least_change_taken_as_resolved": "27%"}, "mean bond length": {"bar": "missed, with an error in a change of 2.7% among films, against a bar of 2% and 22% for predicting no change", "least_change_taken_as_resolved": "4%"}, "mean coordination number": {"bar": "missed, with an error in a change of 13% (15% among films), against a bar of 10% and 69% for predicting no change", "least_change_taken_as_resolved": "17%"}}, "failed": {"refractive index": "an error in a change of 76%, against a bar of 3.5% and 18% for predicting no change"}}, "atoms_in_the_cell": {"B": 36, "C": 22, "Si": 39}, "density_g_per_cm3": 2.239, "youngs_modulus_gpa": 159.799, "mean_coordination": 4.041, "mean_bond_length_angstrom": 1.944, "formation_energy_ev_per_atom": 0.348, "pressure_gpa": -6.888, "bulk_modulus_gpa": 93.192, "shear_modulus_gpa": 65.804, "hse06_gap_between_levels_at_gamma_ev": 0.447, "failures": ["It gave no response to a field. The electrons didn't reach self-consistency."], "structure_from_the_learned_potential": {"cubic_cell_side_angstrom": 10.905, "positions_angstrom": {"B": [[2.12, 9.451, 8.818], [1.892, 9.807, 1.139], [0.749, 3.53, 2.238], [0.989, 1.522, 6.11], [10.888, 2.692, 5.113], [5.506, 1.318, 7.596], [5.216, 2.052, 6.009], [5.715, 4.98, 6.313], [4.571, 3.753, 6.011], [6.37, 6.465, 9.044], [10.625, 3.1, 0.025], [10.272, 9.423, 4.774], [0.06, 2.437, 3.413], [7.1, 4.206, 6.99], [3.518, 3.991, 2.853], [1.124, 8.061, 8.159], [8.05, 3.842, 10.776], [1.45, 7.691, 0.272], [6.168, 5.07, 8.112], [9.343, 9.997, 6.001], [1.808, 7.724, 6.582], [1.897, 2.46, 7.4], [6.318, 3.441, 5.678], [4.546, 10.679, 0.854], [2.126, 7.816, 9.566], [7.143, 6.488, 10.824], [0.682, 2.579, 8.746], [8.123, 6.029, 9.477], [7.581, 0.118, 2.855], [7.434, 7.973, 9.976], [8.704, 9.164, 10.375], [6.903, 2.332, 7.026], [2.552, 7.458, 2.582], [1.45, 3.233, 5.9], [10.285, 8.897, 0.199], [1.084, 1.016, 7.822]], "C": [[1.01, 2.395, 10.314], [7.988, 10.621, 10.177], [0.785, 0.979, 3.084], [3.426, 8.838, 9.461], [8.324, 5.367, 10.888], [2.881, 0.165, 0.921], [8.322, 1.585, 7.434], [10.859, 7.477, 0.742], [8.904, 6.595, 8.23], [1.545, 10.839, 8.727], [9.154, 2.773, 10.432], [5.846, 10.887, 8.352], [0.172, 4.296, 0.942], [2.499, 8.355, 1.3], [9.5, 6.197, 2.734], [2.349, 3.275, 2.02], [6.404, 8.001, 8.733], [8.731, 0.739, 2.034], [9.944, 9.249, 3.279], [0.39, 10.145, 0.642], [8.805, 9.426, 7.387], [1.401, 7.457, 3.624]], "Si": [[7.261, 7.524, 4.996], [1.522, 6.217, 5.079], [2.472, 6.307, 8.135], [8.984, 4.861, 7.382], [4.104, 6.022, 2.788], [8.935, 2.048, 3.516], [4.095, 8.734, 0.352], [6.237, 2.809, 0.146], [2.378, 1.412, 2.241], [9.463, 1.177, 5.916], [9.47, 2.758, 8.504], [5.153, 6.513, 5.037], [10.454, 10.749, 2.226], [1.906, 3.842, 0.282], [4.255, 1.0, 4.363], [1.801, 0.365, 4.631], [2.966, 4.183, 4.872], [8.248, 5.729, 3.823], [10.677, 4.662, 5.691], [9.922, 5.771, 0.989], [10.632, 7.619, 2.667], [1.336, 8.832, 4.973], [5.343, 2.976, 2.426], [3.888, 2.559, 7.574], [5.046, 3.794, 9.192], [1.422, 0.557, 10.506], [9.952, 8.234, 8.495], [3.511, 5.312, 10.168], [5.179, 6.583, 0.562], [4.949, 9.093, 8.304], [7.165, 3.585, 3.84], [3.86, 7.731, 6.597], [6.037, 0.285, 10.292], [1.064, 4.355, 7.71], [5.558, 0.418, 2.551], [7.834, 10.822, 8.265], [7.723, 7.856, 7.321], [8.39, 1.224, 0.255], [8.239, 9.487, 4.071]]}}, "structure_relaxed_by_dft": {"cubic_cell_side_angstrom": 10.905, "positions_angstrom": {"B": [[2.108, 9.446, 8.785], [1.882, 9.809, 1.119], [0.772, 3.543, 2.229], [0.943, 1.546, 6.104], [0.081, 2.764, 5.042], [5.29, 1.067, 7.565], [5.252, 1.979, 6.117], [5.629, 4.923, 6.232], [4.538, 3.599, 6.012], [6.413, 6.407, 9.113], [10.667, 3.125, 0.013], [10.167, 9.441, 4.773], [0.078, 2.494, 3.388], [7.096, 4.318, 6.928], [3.549, 4.024, 2.841], [1.097, 8.048, 8.203], [8.077, 3.862, 10.799], [1.47, 7.722, 0.294], [6.226, 4.992, 8.161], [9.33, 9.955, 6.053], [1.789, 7.811, 6.583], [1.87, 2.465, 7.42], [6.335, 3.415, 5.681], [4.53, 10.716, 0.846], [2.131, 7.844, 9.596], [7.169, 6.474, 10.799], [0.668, 2.636, 8.753], [8.191, 6.005, 9.474], [7.532, 0.113, 2.839], [7.435, 8.026, 9.905], [8.729, 9.119, 10.361], [6.968, 2.313, 6.867], [2.579, 7.488, 2.583], [1.448, 3.293, 5.94], [10.29, 8.903, 0.229], [1.058, 1.021, 7.828]], "C": [[1.029, 2.402, 10.301], [7.976, 10.617, 10.206], [0.772, 0.986, 3.075], [3.419, 8.834, 9.47], [8.378, 5.391, 10.897], [2.856, 0.165, 0.884], [8.262, 1.592, 7.428], [10.878, 7.488, 0.765], [8.896, 6.567, 8.186], [1.537, 10.848, 8.725], [9.187, 2.801, 10.437], [5.833, 10.79, 8.355], [0.212, 4.323, 0.929], [2.528, 8.381, 1.311], [9.511, 6.204, 2.735], [2.378, 3.248, 2.014], [6.388, 7.946, 8.723], [8.713, 0.746, 2.07], [9.937, 9.252, 3.285], [0.371, 10.15, 0.632], [8.772, 9.414, 7.412], [1.411, 7.481, 3.629]], "Si": [[7.254, 7.487, 5.003], [1.581, 6.255, 5.09], [2.494, 6.34, 8.157], [8.989, 4.862, 7.331], [4.114, 6.06, 2.746], [8.969, 2.063, 3.568], [4.118, 8.756, 0.355], [6.272, 2.837, 0.17], [2.33, 1.402, 2.167], [9.475, 1.149, 5.893], [9.458, 2.796, 8.498], [5.12, 6.512, 4.998], [10.45, 10.762, 2.211], [1.928, 3.831, 0.279], [4.275, 0.782, 4.536], [1.799, 0.391, 4.64], [2.967, 4.17, 4.848], [8.297, 5.7, 3.862], [10.739, 4.723, 5.678], [9.961, 5.786, 0.987], [10.657, 7.623, 2.674], [1.32, 8.885, 4.949], [5.368, 3.032, 2.417], [3.869, 2.491, 7.661], [5.023, 3.78, 9.239], [1.399, 0.564, 10.491], [9.907, 8.192, 8.519], [3.534, 5.318, 10.199], [5.207, 6.636, 0.586], [4.927, 9.021, 8.303], [7.186, 3.584, 3.838], [3.846, 7.784, 6.553], [6.025, 0.241, 10.313], [1.07, 4.404, 7.736], [5.52, 0.498, 2.566], [7.805, 10.796, 8.289], [7.691, 7.83, 7.31], [8.368, 1.258, 0.273], [8.191, 9.445, 4.013]]}}, "run_times": ["melt and quenches on learned NEPs in LAMMPS, and an anneal on PET-MAD-S 1.6, 6 runs (97 to 102 atoms): 2,373 to 4,286 s each on 4 vCPUs (AMD EPYC, Intel Xeon).", "r²SCAN+rVV10 relaxation in VASP, 6 runs (97 to 102 atoms): 365 to 1,028 s each on 16 vCPUs (AMD EPYC, Intel Xeon).", "r²SCAN response to a field in VASP, with no result, 3 runs: 54 to 5,569 s each on 16 vCPUs (AMD EPYC, Intel Xeon).", "r²SCAN+rVV10 elastic constants in VASP, 6 runs (97 to 102 atoms): 643 to 1,664 s each on 16 vCPUs (AMD EPYC, Intel Xeon).", "HSE06 levels in VASP, 4 runs (97 to 102 atoms): 66 to 119 s each on 16 vCPUs (AMD EPYC, Intel Xeon).", "r²SCAN optical spectrum in VASP, 4 runs (97 to 102 atoms): 328 to 395 s each on 16 vCPUs (AMD EPYC).", "r²SCAN response to a field in VASP (98 atoms): 1,397 s on 16 vCPUs (Intel Xeon).", "a step, with no result: 315 s on 16 vCPUs (AMD EPYC)."]}